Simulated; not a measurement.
{"formula": "SiSe", "space_group": "Imma", "property": "relaxed structure and formation energy", "method": {"name": "r²SCAN+rVV10", "program": "dft", "known_error": "On layered crystals in our tests, it missed measured formation enthalpies by 0.08 eV per atom and volumes by 1.9% on average. Its competing phases and elements may have used one too. Put on one zero, their energies agreed within 0.13 meV per atom in nine of ten, but about one magnetic run in fifty ended in another state."}, "notes": ["The hull is built from a list of measured and predicted phases of these elements, in the same method. Most of those were relaxed by a learned potential and then loosely by DFT, which in a few left the potential's cell as it was.", "The formation energy is relative to diamond Si and trigonal Se.", "Our list of phases has no other structure of this formula, so none was compared."], "caution": "Some of these results are doubtful; see the notes after them.", "values": {"formation_energy_eV_per_atom": -0.312, "energy_above_hull_meV_per_atom": 66, "cohesive_energy_eV_per_atom": 4.07, "band_gap_eV": 0.2, "gap_is_direct": true, "least_direct_gap_eV": 0.2, "density_g_per_cm3": 3.38, "volume_Å3_per_atom": 26.29, "magnetic_order": "none", "dimensions_of_bonding": 2, "is_polar": false, "nearest_neighbours_Å": {"Si–Se": 2.3}, "neighbours": {"Si": "2 Se at 2.30 Å and 2 Si at 2.36 Å", "Se": "2 Si at 2.30 Å (99° apart)"}, "lowest_mixture_of_other_formulas": [{"formula": "SiSe2", "space_group": "P2_1/c", "share_of_atoms": 0.75, "formation_energy_eV_per_atom": -0.504, "structure_is_by_analogy": true}, {"formula": "Si", "share_of_atoms": 0.25}], "energy_above_that_mixture_meV_per_atom": 66}, "structure": {"cell": {"a": 3.503, "b": 3.964, "c": 15.145}, "sites": [["Si", "4e", 0, 0.25, 0.0426], ["Se", "4e", 0, 0.25, 0.3592]], "relaxed_in": "r²SCAN+rVV10", "before_relaxation": {"source": "a calculated one from the Alexandria database", "space_group": "Imma", "cell": {"a": 3.527, "b": 4.026, "c": 16.688}, "sites": [["Si", "4e", 0, 0.25, 0.0385], ["Se", "4e", 0, 0.25, 0.3711]]}}, "notes_on_the_results": {"notes": ["DFT reaches this structure both by itself and after a learned potential has taken the relaxation's first steps. No distortion of lower symmetry was looked for, except any that an order of spins or orbitals brings, so the crystal may be unstable against one.", "With a gap as narrow as this crystal's, r²SCAN+rVV10 can put the wrong valley lowest, as it does in Ge.", "In a separate calculation of its elastic constants at 0 K, a strain lowered the structure's energy, so it came out mechanically unstable. These values are for it undistorted.", "The strongest bonds, judged by their lengths, form layers, and the shortest contact between those is Se–Se at 3.74 Å.", "The SiSe₂ in the mixture lies 15 meV per atom below a measured form, which is in space group Ibam (COD 2107125).", "No moments survive from a start with parallel spins.", "The band gap is direct, at Γ. The conduction bands are as low at the zone-boundary point k = (0, 0, 1), to within 0.01 eV. Here k is in the reciprocal axes of the conventional cell.", "In r²SCAN+rVV10, a gap as narrow as this crystal's is often half the real one, or less."]}, "run_times": {"relaxation_and_ground_state": ["The learned potential PET-MAD, first guess at the structure, which DFT may not use (4 atoms): 15 s on 4 vCPUs (AMD EPYC).", "r²SCAN+rVV10 single point, 4 runs (4 atoms): from 4 s (147 k-points, light settings) to 7 s (147 k-points, spin-polarised, light settings) on 4 vCPUs (AMD EPYC), summing to 25 s.", "r²SCAN+rVV10 relaxation, 4 runs (4 atoms): from 5 s (100 k-points, 3 steps) to 13 s (160 k-points, 8 steps) on 4 vCPUs (AMD EPYC), summing to 36 s.", "r²SCAN+rVV10 single point with band energies, 2 runs (4 atoms, 243 k-points): 6 s (bands at 15 k-points) and 11 s (bands at 220 k-points) on 4 vCPUs (AMD EPYC).", "Together these used 6.2 vCPU-minutes."]}}